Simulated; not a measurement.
{"formula": "Pd8AgBi2", "space_group": "C2/m", "property": "orbital make-up of the electronic states", "method": {"name": "r²SCAN, with Löwdin's projections of the states", "program": "our DFT code", "known_error": "In our tests on 61 crystals, our DFT code and VASP agreed within 0.05 eV on a centre and 1 point on a share nine times in ten, but another choice of orbitals often changes a share by 10 to 60% of itself, and typically moves a centre by 0.1 eV, or by 0.3 for an early metal's d and 0.7 for a metal's p."}, "notes": ["Our DFT code projects the states on free atoms' orbitals, made orthogonal by Löwdin's method, and our own script averages over energy, so counts and shares are approximate.", "A shell's centre is the mean energy of the middle 80% of its filled states, over all its element's atoms, and its marks are the means around their 10% and 90% points. Its count includes its share of the bonds, so a formally empty shell has one too.", "Energies are from the Fermi level, and states are counted down to −12 eV, or −17 for Bi 6s and Bi 6p. A shell may have gaps between its marks, so its centre is a mean and needn't be a level. Weight in a distant band can pull a mark far out, and the centre too.", "Densities of states are of both spins, and are converged to about 5%, except beside narrow peaks and in dips. Those at the Fermi level are averaged over about 0.1 eV, so beside a steep edge they take in its tail.", "The rest of the states lies in shells that aren't named, such as most elements' outer s, or in no orbital, as between the atoms. Most metals' empty p shells aren't projected on, so their neighbours' counts and shares take in part of that weight.", "These states are calculated without spin–orbit coupling, which would split Bi 6p."], "structure": {"cell": {"a": 14.713, "b": 4.139, "c": 6.562, "beta": 109.99}, "sites": [["Pd", "4i", 0.0857, 0, 0.4529], ["Pd", "4i", 0.172, 0, 0.9138], ["Pd", "4i", 0.3596, 0, 0.808], ["Pd", "4i", 0.4637, 0, 0.2684], ["Ag", "2a", 0, 0, 0], ["Bi", "4i", 0.2892, 0, 0.3336]], "relaxed_in": "r²SCAN", "starting_structure": "a calculated one from the Alexandria database"}, "values": {"filled_shells": {"Pd 4d": {"electrons_per_atom": 9.4, "centre_eV": -2.42, "lower_mark_eV": -4.4, "upper_mark_eV": -0.8}, "Ag 4d": {"electrons_per_atom": 9.8, "centre_eV": -4.2, "lower_mark_eV": -5.0, "upper_mark_eV": -2.0}, "Bi 6s": {"electrons_per_atom": 1.7, "centre_eV": -11.17, "lower_mark_eV": -12.6, "upper_mark_eV": -2.9}, "Bi 6p": {"electrons_per_atom": 3.0, "centre_eV": -4.13, "lower_mark_eV": -5.8, "upper_mark_eV": -0.9}}, "states_at_the_fermi_level_per_eV_per_atom": 0.39, "mean_states_per_eV_per_atom_in_ranges_from_the_fermi_level": {"−1.5 to 0 eV": 1.4, "−0.3 to 0 eV": 0.47, "0 to 0.3 eV": 0.36, "0 to 1.5 eV": 0.34}, "shares_at_the_fermi_level_percent": {"Pd 4d": 59, "Bi 6p": 19, "Bi 6s": 4, "Ag 4d": 2, "the rest": 17}, "states_at_the_fermi_level_per_eV_per_atom_of_its_element": {"Pd 4d": 0.31, "Ag 4d": 0.08, "Bi 6s": 0.079, "Bi 6p": 0.4}}, "ground_state": {"method": "r²SCAN", "program": "our DFT code", "energy_above_hull_meV_per_atom": 38, "magnetic_order": "none"}, "notes_on_the_results": {"notes": ["Within 1.5 eV of the Fermi level the density of states, per eV and atom and averaged over about 0.1 eV, is highest (2.12) at the lower end of that range. Within 1.5 eV of the Fermi level it is lowest (0.23) at +1.40 eV."]}, "run_times": {"this_property": ["Our DFT code, r²SCAN single point with density of states (11 atoms, 486 k-points, 3,179-point k-mesh for the density of states): 2.5 min on 16 vCPUs (Intel Xeon)."]}}